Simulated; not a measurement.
{"formula": "Sr4TaVO8", "space_group": "Cmmm", "property": "refractive index and optical absorption", "method": {"name": "r²SCAN+U by independent particles, moved to HSE06's gap, without excitons, local fields, phonons or spin–orbit coupling", "program": "dft", "known_error": "We have no test on magnets, and in our tests on 54 other crystals with direct gaps over 1.2 eV, it missed the refractive index measured below the gap by 3% on average."}, "notes": ["The onsets share the error of HSE06's gap. In our tests on seven magnetic oxides of Ti or V, HSE06's gap was 0.9 to 2.2 eV wider than the measured one.", "The remaining notes are on the crystal's structure and ground state.", "In our tests on oxides, the gap in r²SCAN with a U missed measured ones by 0.5 eV on average, and was about as often too wide as too narrow.", "r²SCAN+U can choose the wrong magnetic order, or give one to a crystal that really has none."], "caution": "Some of these results are doubtful; see the notes after them.", "structure": {"cell": {"a": 5.613, "b": 12.602, "c": 5.574}, "sites": [["Sr", "4i", 0, 0.3561, 0], ["Sr", "4j", 0, 0.1475, 0.5], ["Ta", "2a", 0, 0, 0], ["V", "2c", 0.5, 0, 0.5], ["O", "4i", 0, 0.1603, 0], ["O", "4j", 0, 0.34, 0.5], ["O", "8o", 0.2475, 0, 0.2474]], "relaxed_in": "r²SCAN+U (U = 1 eV on V)", "starting_structure": "a guess, made by putting other elements into another crystal's structure, and relaxing or resizing it with learned potentials"}, "values": {"refractive_index_at_long_wavelengths": 1.99, "electronic_permittivity": 3.94, "refractive_index_at_589_nm": 2.04, "refractive_index_at_589_nm_by_polarisation": {"along a": 2.04, "along b": 2.02, "along c": 2.05}, "birefringence_at_long_wavelengths": 0.009, "birefringence_at_589_nm": 0.022, "abbe_number": 25, "onset_of_direct_absorption_at_1_per_μm_eV": 3.91, "onset_above_band_gap_eV": 1.24, "onset_of_direct_absorption_at_10_per_μm_eV": 4.24, "direct_absorption_at_589_nm_per_μm": 0, "efficiency_of_an_ideal_solar_cell_0.5_μm_thick_by_direct_absorption_percent": 1.3}, "ground_state": {"method": "r²SCAN+U", "program": "dft", "energy_above_hull_meV_per_atom": 0, "magnetic_order": "antiferromagnetic"}, "notes_on_the_results": {"notes": ["Every transition is moved up by 1.40 eV, which makes the least direct gap 2.77 eV, as in HSE06. The band gap in HSE06 is 2.67 eV, and without phonons nothing is absorbed between the two.", "The transition across r²SCAN+U's least direct gap is forbidden or nearly so: its Kane energy 2|p|²/m is under 0.01 eV. No transition at that point up to 3.0 eV higher has a mean Kane energy of 1 eV.", "Direct absorption that is under 1 per μm, but can still matter in a thick piece, begins at the least direct gap of 2.77 eV.", "Some polarisation reaches 1 per μm at 2.83 eV, but from 2.88 to 3.88 eV none does, and only at 3.93 eV do they all. By axis, it is first reached at 3.90 eV along a, 3.90 eV along b and 2.83 eV along c. In between, the strongest absorption falls back to 0.00 per μm, at 3.52 eV.", "Up to 10 eV, the mean ε₂, smoothed, has peaks of 3.4 at 4.3 eV, 0.94 at 5.2 eV, 3.3 at 6.6 eV and 5.5 at 7.7 eV.", "Sunlight (AM1.5G) offers 4.3 mA/cm² above the band gap of 2.67 eV, of which a film 500 nm thick on a mirror, with no reflection at its front, absorbs 0.6 by direct transitions. With only the radiative loss of a perfect absorber with that gap, a film's efficiency would be 1.3%. That is as uncertain as the absorption near the edge.", "The shift exceeds the gap that it corrects, so the strength of the absorption near the edge is uncertain. Where that absorption is strong, the index is uncertain too, even at long wavelengths. In a magnet one shift for all transitions is crude, and those within an ion's own shell, which colour many such crystals, are missing.", "The order of its spins splits polarisations that the given structure makes alike, so the spread of the onsets is unsure, and the birefringence may owe something to that order.", "A weaker band lies below the main absorption, and the onset at 1 per μm may be either's."]}, "run_times": {"this_property": ["HSE06 single point with band energies (28 atoms, 18 k-points, bands at 6 k-points, spin-polarised): 2.3 min on 16 vCPUs (AMD EPYC).", "r²SCAN+U single point with independent-particle optics, 2 runs (28 atoms, 120 k-points, spin-polarised): 43 s (1 k-point for the optics, 96 empty bands) and 36 min (145 empty bands) on 16 vCPUs (AMD EPYC).", "Together these used 10 vCPU-hours."]}}